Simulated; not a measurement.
{"formula": "Ba4CaMg", "space_group": "P4/mmm", "property": "surface energy and work function", "of": {"face": "(1 0 0)", "terminations": ["Ba2Ca, with Ba2Mg at 2.22 Å beneath it as cut", "Ba2Mg, with Ba2Ca at 2.22 Å beneath it as cut"]}, "method": {"name": "r²SCAN on a slab", "program": "dft", "known_error": "In our r²SCAN tests on four faces of Fe and Ni, work functions were 0.25 to 1.0 eV too low, and Fe's mean surface energy matched measurement; other magnets' are untested."}, "notes": ["The slab was started in the crystal's magnetic order, and no other was tried at the face.", "The surface stress is rough: in our test on one face of a metal, it went from 0.8 to 1.9 N/m with the mesh and the thickness.", "The slab's two sides differ, so its energy and stress are their means, and any pair of numbers is in the order of the terminations.", "The slab is bare and stoichiometric. A learned potential (PET-OMat) chose its cut and starting positions, from which r²SCAN relaxed it, with its middle held. A reconstruction may have been missed, and no other thickness was tried."], "caution": "The crystal's structure or ground state is in some doubt; see the notes after the results.", "structure": {"cell": {"a": 4.433, "c": 16.691}, "sites": [["Ba", "2g", 0, 0, 0.3739], ["Ba", "2h", 0.5, 0.5, 0.1678], ["Ca", "1a", 0, 0, 0], ["Mg", "1d", 0.5, 0.5, 0.5]], "relaxed_in": "r²SCAN", "starting_structure": "a calculated one from the Alexandria database", "slab": {"atoms": 36, "thickness_A": 13.3, "surface_cell": {"a": 8.85, "b": 17.27, "gamma": 104.9}}}, "values": {"mean_surface_energy_J_per_m2": 0.43, "work_function_eV": [2.6, 2.59], "mean_tensile_surface_stress_averaged_over_directions_N_per_m": 0.3, "outer_atoms_move_out_from_slab_middle_A": [{"Ba": -0.09, "Ca": -0.15}, {"Ba": -0.05, "Mg": -0.02}]}, "ground_state": {"method": "r²SCAN", "program": "dft", "energy_above_hull_meV_per_atom": 22, "magnetic_order": "antiferromagnetic"}, "notes_on_the_results": {"notes": ["The cut breaks 10.8 Ba–Ba (4.44 to 4.66 Å), 5.4 Ba–Ca (4.19 to 4.22 Å) and 5.4 Ba–Mg (3.77 to 3.78 Å) bonds per nm², for the two new faces together.", "Another cut of this face gives 0.43 J/m², as the mean of its two sides.", "Another cut of this face gives 0.45 J/m².", "The remaining notes are on the crystal's structure and ground state.", "DFT often gives a metal weak moments that the real one lacks, so this one's may not be real.", "In its magnetic order, a distortion shifts atoms by up to 0.02 Å, which is averaged out in the structure that is given."]}, "run_times": {"this_property": ["The learned potential PET-OMat, first guess at the structure, which DFT may not use (12 atoms): 10 s on 4 vCPUs (Intel Xeon).", "The learned potential PET-OMat, screening and relaxations of candidate slabs, 3 runs (at most 96 atoms): from 35 s (1 face) to 2.6 min (13 faces) on 16 vCPUs, summing to 3.9 min.", "r²SCAN relaxation in a fixed cell, 7 runs (spin-polarised, cell with vacuum): from 77 s (12 atoms, 45 k-points, 5 steps) to 27 min (36 atoms, 15 k-points, 5 steps) on 16 vCPUs, summing to 82 min.", "r²SCAN single point, 10 runs (spin-polarised): from 85 s (12 atoms, 91 k-points, cell with vacuum) to 19 min (36 atoms, 28 k-points, cell with vacuum) on 16 vCPUs, summing to 75 min.", "Together these used 43 vCPU-hours.", "These runs were for 7 cuts of its faces together."]}}